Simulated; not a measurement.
{"formula": "BaAlSiH", "space_group": "P3m1", "property": "second-order optical susceptibility", "method": {"name": "r²SCAN perturbation theory to third order, for the electrons at low frequency with the ions held", "program": "The DFT code, with our own scripts for the figures over directions", "known_error": "In our tests on CdTe, ZnGeP₂, GaAs and ZnO, whose gaps in r²SCAN are under 1.5 eV, the largest entries were 1.2, 1.2, 1.35 and 3.2 times those measured with infrared light (ZnO's by Zu et al., arXiv:2304.14532), and a smaller entry was far rougher."}, "notes": ["The response has local fields but no excitons, and keeps r²SCAN's own gap, which is about 1.1 eV on its k-mesh, though a mesh can miss the band edges.", "d is half of χ⁽²⁾, in Voigt's notation with x along a and z along c. Symmetry, and Kleinman's at low frequency, gives the entries that aren't listed, and all change sign in the inverted crystal.", "A powder's d is Kurtz and Perry's root mean square over orientations, which ignores phase matching. The largest d is a size, without its sign."], "structure": {"cell": {"a": 4.318, "c": 5.257}, "sites": [["Ba", "1a", 0, 0, 0], ["Al", "1b", "1/3", "2/3", 0.4622], ["Si", "1c", "2/3", "1/3", 0.5419], ["H", "1b", "1/3", "2/3", 0.1338]], "relaxed_in": "r²SCAN", "starting_structure": "a calculated one from the Materials Project"}, "values": {"powder_d_pm_per_V": 169, "largest_d_with_pump_and_harmonic_polarised_alike_pm_per_V": 328, "light_polarised_for_that_d": "along c", "d_pm_per_V": {"d33": 328, "d31": 63.8, "d22": 11.5}, "refractive_indices_for_light_polarised": {"across c": 3.584, "along c": 3.226}, "miller_ratio_pm_per_V": 0.126}, "ground_state": {"method": "r²SCAN", "program": "dft", "energy_above_hull_meV_per_atom": 0, "magnetic_order": "none"}, "notes_on_the_results": {"notes": ["Miller's ratio is the powder's d over the cube of the mean linear susceptibility. The run bounds its own numerical error at 0.33 pm/V in an entry of d.", "The remaining notes are on the crystal's structure and ground state.", "At its size, the gap in r²SCAN is typically 20 to 40% too narrow, by our tests, and can be under half the real one."]}, "run_times": {"this_property": ["r²SCAN DFPT Raman tensors and χ⁽²⁾ with their ground state (4 atoms, 180 k-points, 1,440-point k-mesh for the density and further k-points of its own for the field's response): 98 s on 16 vCPUs (AMD EPYC)."]}}